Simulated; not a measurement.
{"formula": "Zr3Ru2RhGa3", "space_group": "P-62m", "property": "electric field gradients and quadrupole couplings", "method": {"name": "r²SCAN", "program": "dft", "known_error": "In our tests on 74 crystals, 83 quadrupole couplings of various elements lay typically 10% from the measured ones, and within 25% four times in five, though small ones can be far off."}, "notes": ["The gradients are for atoms at rest. Vzz is the tensor's principal value of largest size. A coupling is the size of eQVzz/h, for the isotope's tabulated quadrupole moment Q (Stone, IAEA, INDC(NDS)-0833, 2021)."], "caution": "Some of these results are doubtful; see the notes after them.", "structure": {"cell": {"a": 7.234, "c": 3.346}, "sites": [["Zr", "3f", 0.3998, 0, 0], ["Ru", "2d", "1/3", "2/3", 0.5], ["Rh", "1a", 0, 0, 0], ["Ga", "3g", 0.7315, 0, 0.5]], "relaxed_in": "r²SCAN", "starting_structure": "a calculated one from the Open Quantum Materials Database"}, "values": {"sites": {"Zr": {"Vzz_1e21_V_per_m2": 3.39, "asymmetry": 0.04, "isotope": "91Zr", "quadrupole_coupling_size_MHz": 14.4, "highest_NQR_line_MHz": 4.33}, "Ru": {"Vzz_1e21_V_per_m2": 9.69, "asymmetry": 0.0, "isotope": "101Ru", "quadrupole_coupling_size_MHz": 108, "highest_NQR_line_MHz": 32.3}, "Rh": {"Vzz_1e21_V_per_m2": 11.4, "asymmetry": 0.0}, "Ga": {"Vzz_1e21_V_per_m2": 3.82, "asymmetry": 0.06, "Vzz_axis": "along c", "isotope": "69Ga", "quadrupole_coupling_size_MHz": 15.8, "highest_NQR_line_MHz": 7.9}}}, "ground_state": {"method": "r²SCAN", "program": "dft", "energy_above_hull_meV_per_atom": 41, "magnetic_order": "none"}, "notes_on_the_results": {"notes": ["By Löwdin's projections, Ga's p orbital along the axis of Vzz holds 0.75 electrons, and the two across it 0.81 each on average. These counts move charge from anions to cations, so they compare only between sites with like neighbours, and to about 0.03 electron. In our tests an imbalance of under 0.2 electron followed the gradient poorly.", "At Zr, Ru and Rh, a coarser mesh of k-points may change the gradient by up to a quarter, or by 0.04 × 10²¹ V/m² where it is small."]}, "run_times": {"this_property": ["r²SCAN single point with electric field gradients (9 atoms, 3,456 k-points): 22 s on 16 vCPUs (AMD EPYC).", "r²SCAN single point with electric field gradients (9 atoms, 1,539 k-points): 37 s on 4 vCPUs (AMD EPYC).", "r²SCAN single point (9 atoms, 735 k-points): 38 s on 4 vCPUs (AMD EPYC).", "Together these used 11 vCPU-minutes."]}}